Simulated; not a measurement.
{"formula": "SnNb(PO4)2", "space_group": "C2/m", "property": "effective masses", "method": {"name": "r²SCAN without spin–orbit coupling or phonons, as the bare bands' conductivity masses, averaged over each edge's carriers at 300 K", "program": "The DFT code and BoltzTraP2 26.3.1"}, "notes": ["A carrier's mass is the harmonic mean over directions.", "The distance to the next band is the least at one k-point, among the states within 0.1 eV of the edge.", "The masses are averaged over magnetic domains.", "Spin–orbit coupling on its heavy atoms can change the masses markedly.", "The moments are held in their order, which a real crystal may have lost at 300 K. Another order, even of nearly the same energy, can halve or double a heavy mass.", "Values are capped at 50 mₑ. A heavier mass is only rough, and the interpolation's noise can make it far too light.", "The remaining notes are on the crystal's structure and ground state.", "r²SCAN can choose the wrong magnetic order, or give one to a crystal that really has none."], "caution": "Some of these results are doubtful; see the notes after them.", "structure": {"cell": {"a": 8.227, "b": 5.318, "c": 7.511, "beta": 92.32}, "sites": [["Sn", "2a", 0, 0, 0], ["Nb", "2c", 0, 0, 0.5], ["P", "4i", 0.3596, 0, 0.7271], ["O", "4i", 0.2317, 0, 0.5692], ["O", "4i", 0.2869, 0, 0.9075], ["O", "8j", 0.0358, 0.2601, 0.2956]], "relaxed_in": "r²SCAN", "starting_structure": "a calculated one from the Alexandria database"}, "values": {"electron_mass_mₑ": 5.9, "electron_masses_by_direction_mₑ": {"along b": 4.6, "normal to the bc plane": 4.8, "along c": 12}, "electron_density_of_states_mass_mₑ": 4.4, "effective_density_of_conduction_states_at_300_K_per_cm3": 2.3e+20, "distance_to_the_next_conduction_band_of_its_spin_eV": 0.15, "hole_mass_mₑ": 14, "hole_masses_by_direction_mₑ": {"along b": 6.5, "normal to the ab plane": 18, "along a": "over 50"}, "hole_density_of_states_mass_mₑ": 13, "effective_density_of_valence_states_at_300_K_per_cm3": 1.1e+21, "distance_to_the_next_valence_band_of_its_spin_eV": 2.14}, "ground_state": {"method": "r²SCAN", "program": "dft", "energy_above_hull_meV_per_atom": 83, "magnetic_order": "antiferromagnetic"}, "notes_on_the_results": {"notes": ["Holes: 6.48 mₑ along b, 18.3 normal to the ab plane and 93 along a, with a harmonic mean of 13.7. Their density-of-states mass, with all bands and valleys, is 12.8 mₑ. At the edge's own wavevector, the next band of its spin lies 2.51 eV lower. Among the states within 0.1 eV of the edge, that vertical distance falls to about 2.14 eV.", "The gap of these bands, 0.88 eV, is well under HSE06's, 2.21, so their edges may be other states than the real ones, or have other shapes.", "The magnetic cell is twice as large as the crystal's primitive cell. That folds the bands, so the next band can be the same one, brought from another wavevector.", "The remaining notes are on the crystal's structure and ground state.", "Without a U, the gap in r²SCAN of a compound with moments on an open d shell can be several times too narrow."], "on_the_method": {"known_error": "We have no test on magnets or on bands as narrow as its electrons' and holes', whose masses depend strongly on the functional, and whose real carriers often hop as small polarons."}}, "run_times": {"this_property": ["r²SCAN single point with band energies, 4 runs (24 atoms, 128 k-points, spin-polarised): from 33 s (bands at 101 k-points) to 77 s (bands at 320 k-points) on 16 vCPUs (AMD EPYC), summing to 3.8 min.", "BoltzTraP2, band interpolation and Boltzmann transport (24 atoms, 6 bands, 357 irreducible k-points): 3 s on 4 vCPUs (AMD EPYC).", "Together these used 61 vCPU-minutes."]}}